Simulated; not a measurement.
{"material": "amorphous SiO₂/largely crystalline HfO₂ with an oxide layer of 50% Ba and 50% Th", "family": "dipole layers between amorphous silica and largely crystalline hafnia", "design": {"dopant": "Ba", "codopant": "Th", "share": 50}, "added_cations_1e14_per_cm2": {"Ba": 3.63, "Th": 3.63}, "method": "Learned potentials made this structure. NEP89 quenched the two films, and PET-MAD relaxed them, and then, with every mass set to 25 u, melted the middle of the stack at 5000 K, held it at 3200 K for 4.5 ps, cooled it to 1400 K in 9 ps and then to 100 K, and relaxed it. r²SCAN at 500 eV (PAW, Γ point, dipole correction) then relaxed it for up to 12 steps, towards 0.12 eV/Å. Atoms tagged 0 stayed where the potentials put them, and those tagged 2 moved as one body. The undoped stacks' and crystalline oxides' values were calculated beforehand in the DFT code, with the same PAW files. A threshold shift is the vacuum step of a blank, which is the same stack with a layer of HfO₂, less this stack's.", "check_against_measurements": "This method missed its check: for six elements, differences between mean shifts were 0.32 V off, where 0.25 was allowed and predicting no change gives 0.44. That supports a large change's direction, and not its size. The other quantities are unchecked. No measured shift was compared for Ba. No measured shift was compared for Th.", "limits": "There is no silicon channel, gate metal or fixed charge, and the layer was put at the interface by hand. The potentials have no explicit long-range electrostatics. PET-MAD's energies favour large dipoles more than r²SCAN's do, so it probably exaggerates differences between layers. The slab's free faces can set its gap. The melt's height is fixed by an assumed volume for each oxide, which the added thickness mostly repeats.", "note": "This is one small glass. Its step scatters from glass to glass by 0.6 to 1.2 V, depending on the layer, so only the mean of many is a prediction. A state's shares are as the DFT code divides it among the atoms, and another division would give other shares.", "zero_of_the_shifts": "The blank only adds HfO₂ to HfO₂, which should shift nothing, yet its vacuum step lies 0.26 ± 0.05 V from that of the stack with no layer, for an unknown cause. So the zero of these shifts is unsure by about that much, and those from the blank were mostly more negative than the measured ones.", "threshold_shift_of_all_cells_V": {"mean": -1.018, "standard_error": 0.074, "cells": 128, "mean_from_the_stack_with_no_layer": -0.753}, "r2SCAN": {"vacuum_step_hafnia_less_silica_eV": -0.495, "slab_gap_eV": 4.086, "highest_filled_state_shares": {"Si": 0.0, "O": 0.95, "Hf": 0.03, "Th": 0.02, "Ba": 0.0}, "lowest_empty_state_shares": {"Si": 0.31, "O": 0.6, "Hf": 0.01, "Th": 0.05, "Ba": 0.03}, "threshold_shift_V": -1.422, "largest_force_left_eV_per_angstrom": 0.774, "dopants": {"Ba": {"effective_coordination_number": 5.95, "oxygen_bond_angstrom": 2.729, "share_of_its_oxygens_on_Si": 0.62, "share_of_its_oxygens_on_Hf": 0.38}, "Th": {"effective_coordination_number": 5.13, "oxygen_bond_angstrom": 2.313, "share_of_its_oxygens_on_Si": 0.35, "share_of_its_oxygens_on_Hf": 0.65}}, "Si_O_Si_bridges": 42, "oxygens_on_one_Si": 12, "O_O_bonds": 0}, "structure_from_the_learned_potentials": {"cell_angstrom": [10.5, 10.5, 30.0], "elements": "Si Si O O Si O Si O O O O O Si O O O Si O O O O Si O O Si O O O O O Si O O O O O O Si O O Si O O O Si O O O O O O Si O Si O O O Si O Si Si O Si Si Si Si Si O Si O Si O O O O Hf O Hf O O Hf O O Hf Hf Hf O Hf Hf O Hf O O O O O O O O Hf Hf O O O Hf Hf O Hf O O O O O Hf O O Hf Hf O O O Hf O O O O O Hf O O O Hf Hf O O O O Hf Hf Hf O O O O Th O O Ba O Ba O Ba Th O O O Ba O O O Th O Th O", "tags": "11101100101010010100111100111001100011101110011100100000011110100000011022212222111112112111122221212221221222112112221111211121112221221121212111111111111111111111", "positions_angstrom": [[2.51, 9.266, 12.571], [9.827, 5.092, 11.017], [8.169, 9.781, 10.752], [8.092, 8.083, 7.928], [0.113, 2.538, 9.184], [9.877, 6.615, 10.294], [3.524, 4.917, 7.954], [3.116, 3.634, 7.009], [3.934, 9.043, 13.481], [4.098, 6.416, 5.462], [3.691, 5.526, 12.239], [0.769, 2.7, 6.033], [4.464, 5.605, 13.728], [2.774, 8.664, 6.432], [2.64, 6.227, 7.595], [7.772, 1.685, 9.766], [5.498, 5.743, 6.094], [0.031, 3.769, 10.25], [1.29, 6.825, 5.506], [4.812, 10.078, 6.026], [6.54, 9.036, 12.661], [4.199, 4.692, 10.935], [2.939, 8.92, 10.977], [3.412, 5.986, 14.916], [6.309, 0.128, 6.22], [5.06, 5.32, 7.601], [5.893, 8.648, 15.292], [1.365, 8.292, 13.117], [3.353, 4.786, 9.559], [6.863, 2.955, 7.663], [2.055, 2.389, 6.989], [5.27, 2.123, 9.498], [5.487, 9.34, 10.193], [10.346, 6.828, 7.847], [1.585, 2.335, 8.547], [8.13, 5.674, 8.941], [2.416, 5.263, 17.478], [8.776, 0.833, 10.673], [3.774, 0.721, 10.905], [6.619, 6.899, 6.038], [0.848, 5.643, 17.311], [10.217, 1.104, 9.867], [3.985, 3.182, 11.48], [3.594, 10.123, 8.461], [2.75, 7.057, 6.201], [8.193, 4.893, 11.335], [5.744, 5.09, 10.531], [9.147, 1.351, 12.141], [6.418, 1.572, 5.461], [9.166, 7.465, 5.606], [10.388, 5.655, 18.643], [3.431, 10.082, 6.855], [10.021, 4.987, 6.096], [7.791, 7.989, 6.321], [2.642, 0.963, 6.491], [6.151, 4.342, 5.487], [6.517, 0.387, 7.805], [5.449, 8.421, 13.748], [5.166, 4.247, 14.257], [3.921, 9.856, 10.06], [4.89, 1.881, 11.083], [9.66, 3.036, 8.016], [7.205, 5.739, 10.336], [9.029, 7.041, 8.767], [10.364, 6.546, 6.236], [6.956, 3.012, 6.03], [6.589, 1.735, 8.691], [8.534, 3.008, 5.634], [9.867, 3.431, 6.441], [0.006, 4.752, 12.44], [6.794, 8.906, 11.051], [7.341, 9.453, 5.768], [5.997, 7.47, 24.533], [8.39, 9.219, 22.526], [3.19, 0.469, 24.48], [6.422, 6.238, 19.663], [5.668, 2.22, 22.722], [9.806, 0.466, 23.011], [5.997, 0.47, 24.533], [3.14, 9.221, 22.524], [7.094, 7.516, 16.758], [7.131, 7.879, 20.577], [7.578, 5.9, 18.029], [6.224, 2.658, 20.536], [3.81, 1.09, 18.901], [7.141, 9.219, 24.11], [5.266, 0.015, 17.959], [0.472, 2.109, 20.373], [4.555, 7.47, 23.006], [0.335, 9.191, 19.088], [5.54, 9.172, 19.915], [4.663, 3.99, 20.978], [2.958, 2.014, 17.345], [5.668, 5.719, 22.721], [3.139, 2.221, 22.524], [0.748, 0.466, 24.536], [3.139, 5.723, 22.524], [7.83, 2.113, 19.383], [8.438, 3.971, 24.485], [10.018, 8.916, 17.116], [1.893, 5.717, 24.111], [5.997, 3.971, 24.535], [0.418, 9.218, 22.723], [5.78, 6.047, 16.27], [7.142, 5.719, 24.111], [1.893, 2.218, 24.111], [7.36, 2.702, 16.796], [7.142, 2.219, 24.112], [0.747, 3.968, 24.539], [3.188, 3.97, 24.479], [2.066, 0.887, 20.121], [1.88, 4.318, 20.309], [8.389, 2.221, 22.527], [0.394, 5.709, 20.53], [8.67, 0.061, 17.022], [3.189, 7.47, 24.482], [9.805, 7.467, 23.011], [4.556, 3.971, 23.007], [0.869, 10.162, 16.223], [4.933, 0.619, 20.76], [4.714, 5.464, 18.772], [3.453, 5.545, 20.336], [0.417, 5.718, 22.724], [9.932, 0.446, 20.885], [9.908, 3.904, 20.855], [1.974, 7.083, 20.332], [0.417, 2.218, 22.726], [7.141, 0.956, 17.86], [5.24, 2.522, 18.824], [7.151, 4.433, 20.16], [0.749, 7.468, 24.536], [1.894, 9.216, 24.11], [9.805, 3.967, 23.012], [5.79, 7.951, 18.294], [8.438, 7.47, 24.486], [8.438, 0.468, 24.484], [7.245, 10.238, 19.655], [8.807, 9.056, 20.164], [4.557, 0.471, 23.008], [1.798, 9.194, 20.388], [5.668, 9.22, 22.72], [3.401, 9.364, 19.27], [8.389, 5.722, 22.526], [9.882, 7.457, 20.955], [0.988, 2.352, 12.757], [8.53, 8.248, 18.333], [1.968, 3.026, 14.493], [0.96, 6.113, 14.231], [10.172, 1.783, 14.429], [7.416, 2.966, 13.65], [0.06, 4.484, 16.45], [9.686, 9.724, 13.748], [8.647, 3.926, 18.252], [8.812, 7.983, 15.716], [6.074, 1.63, 12.084], [7.142, 7.352, 10.656], [3.493, 8.358, 16.669], [5.506, 6.828, 13.429], [0.002, 2.4, 18.495], [1.835, 0.266, 12.767], [0.914, 1.97, 16.317], [0.827, 7.192, 16.764], [4.408, 4.483, 16.631], [4.688, 7.276, 20.796]]}, "structure_after_r2SCAN": {"cell_angstrom": [10.5, 10.5, 30.0], "elements": "Si Si O O Si O Si O O O O O Si O O O Si O O O O Si O O Si O O O O O Si O O O O O O Si O O Si O O O Si O O O O O O Si O Si O O O Si O Si Si O Si Si Si Si Si O Si O Si O O O O Hf O Hf O O Hf O O Hf Hf Hf O Hf Hf O Hf O O O O O O O O Hf Hf O O O Hf Hf O Hf O O O O O Hf O O Hf Hf O O O Hf O O O O O Hf O O O Hf Hf O O O O Hf Hf Hf O O O O Th O O Ba O Ba O Ba Th O O O Ba O O O Th O Th O", "tags": "11101100101010010100111100111001100011101110011100100000011110100000011022212222111112112111122221212221221222112112221111211121112221221121212111111111111111111111", "positions_angstrom": [[2.64, 9.452, 12.508], [9.845, 5.17, 10.984], [8.266, 9.78, 10.552], [8.092, 8.083, 7.928], [0.12, 2.569, 9.177], [9.872, 6.69, 10.265], [3.524, 4.917, 7.954], [3.116, 3.634, 7.009], [4.092, 9.298, 13.37], [4.098, 6.416, 5.462], [3.777, 5.632, 12.229], [0.769, 2.7, 6.033], [4.681, 5.833, 13.643], [2.774, 8.664, 6.432], [2.64, 6.227, 7.595], [7.796, 1.707, 9.727], [5.498, 5.743, 6.094], [0.045, 3.829, 10.212], [1.29, 6.825, 5.506], [4.812, 10.078, 6.026], [6.693, 9.246, 12.514], [4.221, 4.741, 10.937], [3.004, 8.966, 10.938], [3.762, 6.299, 14.907], [6.309, 0.128, 6.22], [5.06, 5.32, 7.601], [6.04, 8.896, 15.12], [1.546, 8.484, 13.141], [3.357, 4.824, 9.564], [6.863, 2.955, 7.663], [2.055, 2.389, 6.989], [5.288, 2.176, 9.495], [5.559, 9.362, 10.085], [10.346, 6.828, 7.847], [1.585, 2.335, 8.547], [8.13, 5.674, 8.941], [2.652, 5.991, 17.714], [8.808, 0.844, 10.607], [3.895, 0.732, 10.901], [6.619, 6.899, 6.038], [1.116, 6.233, 17.169], [10.253, 1.129, 9.831], [3.951, 3.23, 11.456], [3.594, 10.123, 8.461], [2.75, 7.057, 6.201], [8.226, 4.941, 11.324], [5.767, 5.096, 10.521], [9.138, 1.374, 12.061], [6.418, 1.572, 5.461], [9.166, 7.465, 5.606], [10.443, 6.28, 18.316], [3.431, 10.082, 6.855], [10.021, 4.987, 6.096], [7.791, 7.989, 6.321], [2.642, 0.963, 6.491], [6.151, 4.342, 5.487], [6.517, 0.387, 7.805], [5.603, 8.65, 13.598], [5.411, 4.505, 14.154], [3.996, 9.882, 10.033], [4.93, 1.957, 11.095], [9.66, 3.036, 8.016], [7.215, 5.762, 10.33], [9.029, 7.041, 8.767], [10.364, 6.546, 6.236], [6.956, 3.012, 6.03], [6.589, 1.735, 8.691], [8.534, 3.008, 5.634], [9.867, 3.431, 6.441], [0.059, 4.889, 12.379], [6.885, 8.957, 10.928], [7.341, 9.453, 5.768], [5.915, 8.202, 24.182], [8.307, 9.951, 22.175], [3.107, 1.201, 24.13], [6.472, 6.748, 19.892], [5.586, 2.952, 22.371], [9.724, 1.198, 22.66], [5.914, 1.202, 24.182], [3.058, 9.953, 22.173], [7.282, 7.972, 16.706], [7.127, 8.606, 20.313], [7.72, 6.652, 18.337], [6.106, 3.262, 20.235], [3.834, 1.705, 18.524], [7.058, 9.951, 23.76], [5.37, 0.771, 17.542], [0.612, 2.892, 20.114], [4.473, 8.202, 22.655], [0.382, 9.855, 18.881], [5.589, 9.759, 19.495], [4.628, 4.755, 20.632], [2.952, 2.558, 16.998], [5.586, 6.451, 22.37], [3.057, 2.953, 22.173], [0.665, 1.198, 24.186], [3.057, 6.455, 22.173], [7.69, 2.747, 19.058], [8.355, 4.703, 24.134], [10.203, 9.452, 16.923], [1.81, 6.449, 23.76], [5.914, 4.703, 24.184], [0.335, 9.95, 22.372], [6.51, 6.181, 16.149], [7.06, 6.451, 23.76], [1.81, 2.949, 23.76], [7.326, 3.316, 16.54], [7.059, 2.951, 23.761], [0.665, 4.7, 24.188], [3.106, 4.701, 24.128], [2.105, 1.533, 19.774], [1.842, 4.914, 20.104], [8.307, 2.953, 22.176], [0.4, 6.437, 20.224], [8.998, 0.771, 16.763], [3.107, 8.202, 24.131], [9.722, 8.199, 22.66], [4.474, 4.703, 22.656], [1.092, 10.636, 16.033], [4.938, 1.314, 20.409], [5.043, 6.119, 18.506], [3.4, 6.189, 19.731], [0.335, 6.45, 22.374], [9.932, 1.222, 20.569], [9.856, 4.646, 20.516], [1.979, 7.76, 19.97], [0.334, 2.95, 22.375], [7.31, 1.507, 17.516], [5.064, 3.308, 18.516], [7.194, 4.912, 20.112], [0.666, 8.199, 24.185], [1.811, 9.948, 23.759], [9.723, 4.699, 22.661], [5.798, 8.646, 17.913], [8.356, 8.202, 24.135], [8.356, 1.2, 24.133], [7.269, 10.885, 19.304], [8.855, 9.799, 19.889], [4.474, 1.203, 22.657], [1.915, 9.884, 20.085], [5.585, 9.952, 22.37], [3.456, 10.024, 18.881], [8.307, 6.454, 22.175], [9.826, 8.114, 20.624], [1.061, 2.529, 12.583], [8.589, 8.983, 18.076], [2.0, 3.33, 14.239], [1.318, 6.196, 14.025], [10.197, 2.123, 14.234], [7.607, 3.108, 13.622], [0.601, 5.005, 16.235], [9.874, 9.881, 13.596], [8.601, 4.6, 18.175], [8.962, 8.488, 15.601], [6.118, 1.788, 12.089], [7.173, 7.378, 10.609], [3.533, 9.037, 16.282], [5.64, 7.07, 13.204], [-0.028, 3.112, 18.29], [1.937, 0.432, 12.64], [0.877, 2.452, 16.134], [1.091, 7.739, 16.533], [4.883, 4.882, 16.581], [4.646, 7.934, 20.447]]}, "run_times": ["melt and quench of 2 cells with the learned potential PET-MAD, 64 runs (164 atoms): 2,105 to 6,146 s each on 4 vCPUs (AMD EPYC, Intel Xeon).", "r²SCAN relaxation, 128 runs (164 atoms): 163 to 2,644 s each on 16 vCPUs (AMD EPYC, Intel Xeon).", "HSE06 single point, 4 runs (164 atoms): 470 to 730 s each on 16 vCPUs (AMD EPYC, Intel Xeon)."]}